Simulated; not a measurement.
{"formula": "HfTiCSe", "space_group": "P-6m2", "property": "relaxed structure and formation energy", "method": {"name": "r²SCAN", "program": "dft", "known_error": "On compounds other than oxides and halides in our tests, it missed measured formation enthalpies by 0.06 eV per atom and volumes by 1.6% on average. Its competing phases and elements may have used any of our builds. Put on one zero, their energies agreed within 0.13 meV per atom in nine of ten, but about one magnetic run in fifty ended in another state."}, "notes": ["A learned potential took the relaxation's first steps, and DFT finished it. No distortion of lower symmetry was looked for, except any that an order of spins or orbitals brings, so the crystal may be unstable against one.", "The values with spin–orbit coupling rest on a further run, with no atom moved. All the others leave it out.", "The hull is built from a list of measured and predicted phases of these elements, in the same method. Most of those were relaxed by a learned potential and then loosely by DFT, which in a few left the potential's cell as it was.", "In our tests the cohesive energies of 22 transition metals missed by 0.4 eV per atom on average, and a compound carries its elements' errors in proportion.", "The states at the Fermi level are averaged over about 0.1 eV.", "A label such as Se1 counts that element's sites, in the structure's order.", "Our list of phases has no other structure of this formula, so none was compared."], "values": {"formation_energy_eV_per_atom": -1.248, "energy_above_hull_meV_per_atom": 15, "cohesive_energy_eV_per_atom": 6.55, "band_gap_eV": 0.0, "states_at_fermi_level_per_eV_per_atom": 0.23, "unenhanced_sommerfeld_coefficient_mJ_per_K2_per_mol_of_atoms": 0.54, "density_g_per_cm3": 8.97, "volume_Å3_per_atom": 14.68, "magnetic_order": "none", "formation_energy_with_spin_orbit_eV_per_atom": -1.246, "band_gap_with_spin_orbit_eV": 0.0, "states_at_fermi_level_with_spin_orbit_per_eV_per_atom": 0.23, "dimensions_of_bonding": 3, "is_polar": false, "nearest_neighbours_Å": {"Ti–C": 2.22, "Hf–C": 2.27, "Ti–Se": 2.64, "Hf–Se": 2.75}, "neighbours": {"Hf": "3 C at 2.27 Å, 3 Se at 2.75 Å, 3 Ti at 2.98 Å and 6 Hf at 3.36 Å [HfC₃Se₃ octahedron, angles 75 to 95°]", "Ti": "3 C at 2.22 Å, 3 Se at 2.64 Å, 3 Hf at 2.98 Å and 6 Ti at 3.36 Å [TiC₃Se₃ octahedron, angles 79 to 98°]", "C": "3 Ti at 2.22 Å and 3 Hf at 2.27 Å", "Se1": "6 Ti at 2.64 Å", "Se2": "6 Hf at 2.75 Å"}, "lowest_mixture_of_other_formulas": [{"formula": "Hf2CSe", "space_group": "P6_3/mmc", "share_of_atoms": 0.5, "formation_energy_eV_per_atom": -1.307, "structure_is_by_analogy": true}, {"formula": "Ti2CSe", "space_group": "P6_3/mmc", "share_of_atoms": 0.5, "formation_energy_eV_per_atom": -1.22, "structure_is_by_analogy": true}], "energy_above_that_mixture_meV_per_atom": 15}, "structure": {"cell": {"a": 3.361, "c": 12.006}, "sites": [["Hf", "2g", 0, 0, 0.3374], ["Ti", "2h", "1/3", "2/3", 0.1494], ["C", "2i", "2/3", "1/3", 0.2391], ["Se", "1a", 0, 0, 0], ["Se", "1d", "1/3", "2/3", 0.5]], "relaxed_in": "r²SCAN", "before_relaxation": {"source": "a calculated one from the Open Quantum Materials Database", "space_group": "P-6m2", "cell": {"a": 3.361, "c": 12.047}, "sites": [["Hf", "2g", 0, 0, 0.3372], ["Ti", "2h", "1/3", "2/3", 0.1492], ["C", "2i", "2/3", "1/3", 0.239], ["Se", "1a", 0, 0, 0], ["Se", "1d", "1/3", "2/3", 0.5]]}}, "notes_on_the_results": {"notes": ["Through its 3 C and 3 Se, Hf shares a face with 1 Hf, edges with 6 Hf and 3 Ti, and corners with 6 Hf (Hf–Se–Hf 139°) and 3 Ti. Through its 3 C and 3 Se, Ti shares a face with 1 Ti, edges with 3 Hf and 6 Ti, and corners with 3 Hf and 6 Ti (Ti–Se–Ti 137°).", "The formation energy is relative to hcp Hf, ω-Ti (lower in r²SCAN than its usual form), graphite and trigonal Se.", "No lower state came from starting with parallel spins.", "Its electrons could fill whole bands, but these overlap the next by at least 0.72 eV."]}, "run_times": {"relaxation_and_ground_state": ["The learned potential PET-MAD, first guess at the structure, which DFT may not use (8 atoms): 12 s on 4 vCPUs (AMD EPYC).", "r²SCAN single point, 5 runs (8 atoms): from 11 s (363 k-points, light settings) to 24 s (1,125 k-points) on 4 vCPUs (Intel Xeon), summing to 88 s.", "r²SCAN relaxation (8 atoms, 363 k-points, 6 steps): 24 s on 4 vCPUs (Intel Xeon).", "r²SCAN relaxation (8 atoms, 1,125 k-points, 4 steps): 13 s on 16 vCPUs (Intel Xeon).", "r²SCAN single point with band energies (8 atoms, 576 k-points, bands at 180 k-points): 35 s on 4 vCPUs (Intel Xeon).", "r²SCAN single point with density of states (8 atoms, 243 k-points, 1,944-point k-mesh for the density of states): 22 s on 4 vCPUs (Intel Xeon).", "r²SCAN+SOC single point with density of states (8 atoms, 243 k-points, 1,944-point k-mesh for the density of states): 42 s on 16 vCPUs (Intel Xeon).", "Together these used 27 vCPU-minutes."]}}